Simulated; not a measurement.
{"formula": "Rb2KZnBr5", "space_group": "I4/mcm", "property": "orbital make-up of the electronic states", "method": {"name": "r²SCAN+rVV10, with Löwdin's projections of the states", "program": "our DFT code", "known_error": "In our tests on 61 crystals, our DFT code and VASP agreed within 0.05 eV on a centre and 1 point on a share nine times in ten, but another choice of orbitals often changes a share by 10 to 60% of itself, and typically moves a centre by 0.1 eV, or by 0.3 for an early metal's d and 0.7 for a metal's p."}, "notes": ["Our DFT code projects the states on free atoms' orbitals, made orthogonal by Löwdin's method, and our own script averages over energy, so counts and shares are approximate.", "A shell's centre is the mean energy of the middle 80% of its filled states, over all its element's atoms, and its marks are the means around their 10% and 90% points. Its count includes its share of the bonds, so a formally empty shell has one too.", "In our tests against measurement (in arXiv:1505.05245 and arXiv:2007.11150), r²SCAN put the d states of Zn and Cd 1.6 to 3.2 eV too high.", "Energies are from the valence-band top, and states are counted down to −17 eV. A shell may have gaps between its marks, so its centre is a mean and needn't be a level. Weight in a distant band can pull a mark far out, and the centre too.", "The shares of the highest filled and the lowest empty state are means over any states that are degenerate with them. Those within 0.3 eV can differ, since a flatter band nearby can outweigh that state.", "These states are calculated without spin–orbit coupling, which would split Br 4p and Rb 4p.", "The remaining notes are on the crystal's structure and ground state.", "The gap of a halide in r²SCAN+rVV10 is typically 25 to 35% too narrow, by our tests."], "caution": "Some of these results are doubtful; see the notes after them.", "structure": {"cell": {"a": 8.993, "c": 14.765}, "sites": [["Rb", "8h", 0.1548, 0.6548, 0], ["K", "4a", 0, 0, 0.25], ["Zn", "4b", 0, 0.5, 0.25], ["Br", "4c", 0, 0, 0], ["Br", "16l", 0.1508, 0.6508, 0.3471]], "relaxed_in": "r²SCAN+rVV10", "starting_structure": "a calculated one from the Alexandria database"}, "values": {"filled_shells": {"Rb 4p": {"electrons_per_atom": 6.0, "centre_eV": -9.32, "lower_mark_eV": -9.5, "upper_mark_eV": -9.2}, "K 3p": {"electrons_per_atom": 6.0, "centre_eV": -12.51, "lower_mark_eV": -12.6, "upper_mark_eV": -12.4}, "Zn 3d": {"electrons_per_atom": 10.0, "centre_eV": -5.74, "lower_mark_eV": -5.8, "upper_mark_eV": -5.1}, "Br 4p": {"electrons_per_atom": 5.7, "centre_eV": -1.33, "lower_mark_eV": -3.0, "upper_mark_eV": -0.2}}, "shares_within_0.3_eV_of_the_valence_band_top_percent": {"Br 4p": 98, "the rest": 2}, "shares_within_0.3_eV_of_the_conduction_band_bottom_percent": {"Br 4p": 12, "the rest": 88}, "shares_of_the_highest_filled_state_percent": {"Br 4p": 99, "the rest": 1}, "shares_of_the_lowest_empty_state_percent": {"Br 4p": 8, "the rest": 92}}, "ground_state": {"method": "r²SCAN+rVV10", "program": "our DFT code", "energy_above_hull_meV_per_atom": 18, "magnetic_order": "none"}, "notes_on_the_results": {"notes": ["The highest energy at which Rb 4p holds most of the states is −9.15 eV, and the next band begins 3.30 eV above that. The highest energy at which K 3p holds most of the states is −12.35 eV, and the next band begins 2.80 eV above that.", "The rest of the states lies in shells that aren't named, such as most elements' outer s, or in no orbital, as between the atoms. At the conduction-band bottom it is so large that the named shells are a poor description. Most metals' empty p shells aren't projected on, so their neighbours' counts and shares take in part of that weight."]}, "run_times": {"this_property": ["Our DFT code, r²SCAN+rVV10 single point with density of states (18 atoms, 4×4×4 k-mesh, 8×8×8 k-mesh for the density of states): 57 s on 16 vCPUs (Intel Xeon)."]}}